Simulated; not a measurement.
{"formula": "Sc2IrPd", "space_group": "Fm-3m", "property": "orbital make-up of the electronic states", "method": {"name": "r²SCAN, with Löwdin's projections of the states", "program": "our DFT code", "known_error": "In our tests on 61 crystals, our DFT code and VASP agreed within 0.05 eV on a centre and 1 point on a share nine times in ten, but another choice of orbitals often changes a share by 10 to 60% of itself, and typically moves a centre by 0.1 eV, or by 0.3 for an early metal's d and 0.7 for a metal's p."}, "notes": ["Our DFT code projects the states on free atoms' orbitals, made orthogonal by Löwdin's method, and our own script averages over energy, so counts and shares are approximate.", "A shell's centre is the mean energy of the middle 80% of its filled states, over all its element's atoms, and its marks are the means around their 10% and 90% points. Its count includes its share of the bonds, so a formally empty shell has one too.", "Energies are from the Fermi level, and states are counted down to −12 eV, or −17 for Sc 3d. A shell may have gaps between its marks, so its centre is a mean and needn't be a level. Weight in a distant band can pull a mark far out, and the centre too.", "Densities of states are of both spins, and are converged to about 5%, except beside narrow peaks and in dips. Those at the Fermi level are averaged over about 0.1 eV, so beside a steep edge they take in its tail.", "The rest of the states lies in shells that aren't named, such as most elements' outer s, or in no orbital, as between the atoms. Most metals' empty p shells aren't projected on, so their neighbours' counts and shares take in part of that weight.", "The d shell of Sc is wide enough to take in part of the neighbours' states, so its weight in the filled states and at the Fermi level can be too high.", "These states are calculated without spin–orbit coupling, which would split Ir 5d."], "values": {"filled_shells": {"Sc 3d": {"electrons_per_atom": 1.8, "centre_eV": -2.82, "lower_mark_eV": -4.7, "upper_mark_eV": -0.6}, "Ir 5d": {"electrons_per_atom": 8.1, "centre_eV": -2.96, "lower_mark_eV": -4.4, "upper_mark_eV": -1.9}, "Pd 4d": {"electrons_per_atom": 9.3, "centre_eV": -3.78, "lower_mark_eV": -4.7, "upper_mark_eV": -2.2}}, "states_at_the_fermi_level_per_eV_per_atom": 0.47, "mean_states_per_eV_per_atom_in_ranges_from_the_fermi_level": {"−1.5 to 0 eV": 0.4, "−0.3 to 0 eV": 0.47, "0 to 0.3 eV": 0.53, "0 to 1.5 eV": 0.8}, "shares_at_the_fermi_level_percent": {"Sc 3d": 44, "Ir 5d": 12, "Pd 4d": 12, "the rest": 31}, "states_at_the_fermi_level_per_eV_per_atom_of_its_element": {"Sc 3d": 0.42, "Ir 5d": 0.23, "Pd 4d": 0.23}}, "structure": {"cell": {"a": 6.498}, "sites": [["Sc", "8c", 0.25, 0.25, 0.25], ["Ir", "4a", 0, 0, 0], ["Pd", "4b", 0.5, 0.5, 0.5]], "relaxed_in": "r²SCAN", "starting_structure": "a calculated one from the Alexandria database"}, "ground_state": {"method": "r²SCAN", "program": "our DFT code", "energy_above_hull_meV_per_atom": 0, "magnetic_order": "none"}, "notes_on_the_results": {"notes": ["Within 1.5 eV of the Fermi level the density of states, per eV and atom and averaged over about 0.1 eV, is highest (1.29) at +1.45 eV. Within 1.5 eV of the Fermi level it is lowest (0.23) at −0.60 eV."]}, "run_times": {"this_property": ["Our DFT code, r²SCAN single point with density of states (4 atoms, 10×10×10 k-mesh, 18×18×18 k-mesh for the density of states): 13 s on 4 vCPUs (AMD EPYC)."]}}